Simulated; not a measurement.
{"formula": "Sm2SnS5", "space_group": "Pbam", "property": "large polarons", "method": {"name": "r²SCAN, by Fröhlich's model and Feynman's solution of it, from the band masses, the Born charges and the vibrations at Γ", "program": "our DFT code", "known_error": "In our tests on six simple semiconductors and halides, the electrons' coupling lay within 20% of the value that follows from measurements in five (listed by Devreese, arXiv:cond-mat/0004497) and was half of it in CuCl (whose measured phonon we took from memory), and holes, edges of d or f bands and compounds of Pb, Bi or Po weren't tested; none of those tests used our PAW files with 4f in the core."}, "notes": ["Spin–orbit coupling is left out. Where an edge is made of the levels of Sn, other than s levels, it can change that carrier's mass severalfold, and the other values change with the mass.", "With 4f held in the core, the band edges are those of the other electrons, and the real crystal may have a 4f level between them.", "Masses are in electron masses, at the polar phonons' energy from each band edge, and α is the Fröhlich coupling. The model leaves out short-range forces, which can trap a carrier whatever its α.", "Here k is in the reciprocal vectors of the cell that is given.", "The remaining notes are on the crystal's structure and ground state.", "Sm is calculated as trivalent, with its 4f electrons held in the core, so their moment and levels are left out. Its PAW file is pslibrary's, regenerated with an added f projector that was set by agreement with VASP.", "Sm's empty 4f level may really lie below the conduction band, and narrow the gap.", "The ground state's values with spin–orbit coupling are our DFT code's without it, plus the changes that VASP finds in r²SCAN, since our DFT code can't add it with our PAW files that hold 4f electrons in the core."], "caution": "Some of these results are doubtful; see the notes after them.", "values": {"electron_frohlich_coupling": 0.568, "electron_polaron_binding_meV": 19, "electron_polaron_mass_m_e": 0.23, "hole_frohlich_coupling": 1.16, "hole_polaron_binding_meV": 39, "hole_polaron_mass_m_e": 1.1, "mean_longitudinal_polar_phonon_meV": 33}, "structure": {"cell": {"a": 7.835, "b": 11.414, "c": 3.867}, "sites": [["Sm", "4g", 0.0356, 0.327, 0], ["Sn", "2b", 0, 0, 0.5], ["S", "2d", 0, 0.5, 0.5], ["S", "4g", 0.1711, 0.0912, 0], ["S", "4h", 0.1709, 0.8057, 0.5]], "relaxed_in": "r²SCAN", "starting_structure": "a calculated one from the Materials Project"}, "ground_state": {"method": "r²SCAN", "program": "our DFT code", "energy_above_hull_meV_per_atom": 0, "magnetic_order_without_4f_moments": "none"}, "notes_on_the_results": {"notes": ["ε∞ is 9.14 and ε₀ is 20.6, and 1/ε∞ − 1/ε₀, as a mean over directions, is 0.0608. The longitudinal polar modes that screen most lie between 21 and 42 meV.", "Electrons, at Γ: the conductivity mass is 0.20, and α uses ⟨√m⟩² = 0.21. Summed over the polar modes, α is 0.57, and with a mean phonon of 33 meV the length √(ħ/2mω) is 23.6 Å. The polaron is bound by 19.0 meV, and its mass is 0.23.", "Holes, at a point near k = (0, 0, 0.12): the conductivity mass is 0.84, and α uses ⟨√m⟩² = 0.88. Summed over the polar modes, α is 1.16, and with a mean phonon of 34 meV the length √(ħ/2mω) is 11.4 Å. The polaron is bound by 39.4 meV, and its mass is 1.1. Another valley at the zone-boundary point k = (0.5, 0.5, 0), 0.10 eV further from the gap, is left out.", "With so narrow a calculated gap, ε∞ and a light band's mass can be far off, and the polarons' values with them.", "The remaining notes are on the crystal's structure and ground state.", "The ground state's band edges weren't searched for again with spin–orbit coupling, so its gap with that may be too wide.", "In r²SCAN, a gap as narrow as this crystal's is often half the real one, or less."]}, "run_times": {"this_property": ["Our DFT code, r²SCAN DFPT Γ-point phonons, permittivity and Born charges with their ground state (16 atoms, 120 k-points, 1,600-point k-mesh for the field's response in a reduced basis): 16 min on 16 vCPUs (AMD EPYC).", "Our DFT code, r²SCAN single point with band energies, 2 runs (16 atoms, 72 k-points): 9 s (bands at 56 k-points) and 9 s (bands at 106 k-points) on 16 vCPUs (AMD EPYC).", "Our DFT code, r²SCAN single point with band energies, 4 runs (16 atoms, 72 k-points): from 19 s (bands at 1 k-point) to 23 s (bands at 11 k-points) on 4 vCPUs (Intel Xeon), summing to 83 s.", "Together these used 4.5 vCPU-hours."]}}